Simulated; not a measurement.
{"formula": "Eu2AlTiO6", "space_group": "P2_1/c", "property": "magnetic ground state among collinear orders", "method": {"name": "r²SCAN", "program": "dft", "known_error": "On compounds whose moments are Eu's in our tests, it told rightly whether a magnet has a net moment or is an antiferromagnet in 40 of 65, gave a net moment to 25 of the 51 antiferromagnets, and gave moments to all 6 that have no magnetic order. Its competing phases and elements may have used any of our builds. Put on one zero, their energies agreed within 0.13 meV per atom in nine of ten, but about one magnetic run in fifty ended in another state."}, "notes": ["The moments are spins alone, and a site's is that within a sphere whose radius is about 0.4 of its atom's shortest bond.", "The polarisation is averaged over about 0.1 eV.", "r²SCAN can make the volume of a compound of divalent Eu 5% too small. It also binds trivalent Eu too weakly, by about 0.6 eV for each Eu atom beyond its usual error, in our test against measurement.", "r²SCAN can choose the wrong magnetic order in a metal."], "caution": "Some of these results are doubtful; see the notes after them.", "structure": {"cell": {"a": 5.396, "b": 5.39, "c": 9.349, "beta": 125.21}, "sites": [["Eu", "4e", 0.2465, 0.0196, 0.7496], ["Al", "2a", 0, 0, 0], ["Ti", "2d", 0.5, 0, 0.5], ["O", "4e", 0.1933, 0.2271, 0.4725], ["O", "4e", 0.2445, 0.7207, 0.4722], ["O", "4e", 0.3002, 0.0066, 0.2467]], "relaxed_in": "r²SCAN", "starting_structure": "a guess, made by putting other elements into another crystal's structure, and relaxing or resizing it with learned potentials"}, "values": {"magnetic_order": "ferromagnetic", "kind_of_order_is_decided_in_this_method": false, "net_moment_μB_per_formula_unit": 13.0, "magnetisation_T": 1.36, "site_moments_μB": {"Eu": 6.36}, "spin_polarisation_at_fermi_level_percent": 100, "whole_band_gap_of_the_insulating_spin_eV": 3.67, "list_of_orders": [{"order": "parallel spins", "energy_meV_per_magnetic_atom": 0}, {"order": "spins opposed in all of the Eu–Eu pairs at 3.79 Å, all at 3.83 Å, none at 5.29 Å, none at 5.39 Å and none at 5.51 Å", "energy_meV_per_magnetic_atom": 2.1}, {"order": "spins opposed in half of the Eu–Eu pairs at 3.79 Å, half at 3.83 Å, half at 5.29 Å, none at 5.39 Å and half at 5.51 Å", "energy_meV_per_magnetic_atom": 3.1}, {"order": "spins opposed in all of the Eu–Eu pairs at 3.79 Å, half at 3.83 Å, all at 5.29 Å, none at 5.39 Å and all at 5.51 Å", "energy_meV_per_magnetic_atom": 4.9}]}, "ground_state": {"method": "r²SCAN", "program": "dft", "energy_above_hull_meV_per_atom": 0}, "notes_on_the_results": {"notes": ["By their coarse meshes of k-points, the list's energies can be several meV off.", "Its Eu has a moment of about 6 μB, which marks it as trivalent, or nearly so. The real trivalent ion has no moment in its ground state, since its orbital moment, which is left out here, cancels its spin. r²SCAN also puts its one empty majority-spin 4f level at or just above the Fermi level, which closes any real gap or makes it far too narrow.", "The magnetic order is undecided, since the lowest states are too close to rank with confidence. One of them has opposed spins and no net moment, and the values are for another. The pairs that O bridges at over 140° are Eu–O–Eu at 5.29 to 5.51 Å (167 to 180°).", "This is the lowest state found from 15 collinear starts. The list's distances and energies, per Eu, are from rougher runs with fewer k-points, on the structure relaxed from parallel spins. With the full k-points, and relaxed only where that promised a gain, the best other state lies 2.1 meV per Eu higher. The list leaves out further states, from +5.3 up.", "It is a half-metal, with its gap in the minority spin. r²SCAN puts europium's filled 4f states too high, which often closes a gap, and then makes its magnetic order and spin polarisation unreliable. In that functional the crystal's electrons nearly fill whole bands, so the real one may well be a semiconductor."]}}